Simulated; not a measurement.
{"formula": "BiCrSe3", "space_group": "P2_1/m", "property": "relaxed structure and formation energy", "method": {"name": "r²SCAN+rVV10", "program": "dft", "known_error": "On layered crystals in our tests, it missed measured formation enthalpies by 0.08 eV per atom and volumes by 1.9% on average. Its competing phases and elements may have used any of our builds. Put on one zero, their energies agreed within 0.13 meV per atom in nine of ten, but about one magnetic run in fifty ended in another state."}, "notes": ["A learned potential took the relaxation's first steps, and DFT finished it. No distortion of lower symmetry was looked for, except any that an order of spins or orbitals brings, so the crystal may be unstable against one.", "The values with spin–orbit coupling rest on a further run, with no atom moved and the spins started along c. All the others leave it out. In our tests on four compounds of Pb, formation energies lay 0.12 eV per atom below measured enthalpies on average without the coupling, and 0.03 below with it.", "The hull is built from a list of measured and predicted phases of these elements, in the same method. Most of those were relaxed by a learned potential and then loosely by DFT, which in a few left the potential's cell as it was.", "In our tests the cohesive energies of 22 transition metals missed by 0.4 eV per atom on average, and a compound carries its elements' errors in proportion.", "Without spin–orbit coupling, which lowers free atoms of Tl, Pb, Bi and Po, the cohesive energy is too high.", "A label such as Se1 counts that element's sites, in the structure's order.", "Without spin–orbit coupling, the gap in r²SCAN+rVV10 of a compound of Pb, Bi or Po can be far wider than the real one, as it is in PbTe and Bi₂Te₃.", "With spin–orbit coupling a gap in r²SCAN+rVV10 is usually too narrow, so it needn't be nearer the real one than the gap without.", "r²SCAN+rVV10 can choose the wrong magnetic order, or give one to a crystal that really has none."], "structure": {"cell": {"a": 6.866, "b": 3.844, "c": 9.473, "beta": 90.4}, "sites": [["Bi", "2e", 0.0803, 0.25, 0.2009], ["Cr", "2e", 0.4256, 0.25, 0.8296], ["Se", "2e", 0.125, 0.25, 0.6557], ["Se", "2e", 0.4416, 0.25, 0.3244], ["Se", "2e", 0.704, 0.25, 0.0123]], "relaxed_in": "r²SCAN+rVV10", "before_relaxation": {"source": "a calculated one from the Alexandria database", "space_group": "P2_1/m", "cell": {"a": 6.909, "b": 3.889, "c": 10.195, "beta": 90.26}, "sites": [["Bi", "2e", 0.0804, 0.25, 0.1875], ["Cr", "2e", 0.4253, 0.25, 0.8406], ["Se", "2e", 0.1263, 0.25, 0.6783], ["Se", "2e", 0.4446, 0.25, 0.302], ["Se", "2e", 0.7021, 0.25, 0.012]]}}, "values": {"formation_energy_eV_per_atom": -0.579, "energy_above_hull_meV_per_atom": 60, "cohesive_energy_eV_per_atom": 3.46, "band_gap_eV": 0.35, "gap_is_direct": false, "least_direct_gap_eV": 0.37, "density_g_per_cm3": 6.61, "volume_Å3_per_atom": 25.0, "magnetic_order": "ferromagnetic", "kind_of_order_is_decided_in_this_method": true, "net_moment_μB_per_formula_unit": 3.0, "formation_energy_with_spin_orbit_eV_per_atom": -0.535, "band_gap_with_spin_orbit_eV": 0.25, "dimensions_of_bonding": 2, "is_polar": false, "nearest_neighbours_Å": {"Cr–Se": 2.57, "Bi–Se": 2.74}, "neighbours": {"Bi": "6 Se (3 at 2.74 to 2.75 and 3 at 3.13 to 3.16 Å)", "Cr": "6 Se at 2.57 to 2.63 Å [CrSe₆ octahedron, angles 82 to 97°]", "Se1": "1 Cr at 2.63 Å and 2 Bi at 2.75 Å", "Se2": "2 Cr at 2.58 Å and 1 Bi at 2.74 Å", "Se3": "3 Cr (1 at 2.57 and 2 at 2.60 Å) and 3 Bi (1 at 3.13 and 2 at 3.16 Å)"}, "shortest_distances_of_other_pairs_Å": {"Bi–Bi": 3.84, "Cr–Cr": 3.84, "Bi–Cr": 3.91}, "lowest_mixture_of_other_formulas": [{"formula": "Bi2Se3", "space_group": "R-3m", "share_of_atoms": 0.5, "formation_energy_eV_per_atom": -0.439, "structure_is_from": "the Materials Project"}, {"formula": "Cr2Se3", "space_group": "R-3", "share_of_atoms": 0.5, "formation_energy_eV_per_atom": -0.834, "structure_is_from": "the Materials Project"}], "energy_above_that_mixture_meV_per_atom": 57}, "notes_on_the_results": {"notes": ["Through its 6 Se, Bi shares edges with 4 Bi and 5 Cr, and corners with 3 Cr. Through its 6 Se, Cr shares edges with 5 Bi and 4 Cr, and corners with 3 Bi.", "The strongest bonds, judged by their lengths, form layers, and the shortest contact between those is Se–Se at 3.83 Å.", "The formation energy is relative to rhombohedral Bi, antiferromagnetic bcc Cr and trigonal Se.", "The crystal lies 60 meV per atom above another structure of this formula, one built by analogy with a form of CrSbSe₃, in space group Pnma. That structure has a formation energy of −0.639 eV per atom and 23.8 Å³ per atom, and is listed with 20 atoms in its primitive cell. On its own mesh of k-points, that structure's gap is 0.7 eV in r²SCAN+rVV10 (a full calculation may find another magnetic order, and a gap that differs by about 1 eV).", "The band gap is indirect, from a point near k = (0.31, 0.06, −0.14) to a point near k = (0.3, 0, −0.19). At their nearest, the two edges' k-points lie 0.10 Å⁻¹ apart. Both edges of the gap belong to the majority spin. The least direct gap within one spin lies at a point near k = (0.31, 0.01, −0.15). Here k is in the reciprocal axes of the conventional cell.", "Spin–orbit coupling changes the gap by at most a third, and on average narrows the direct gaps by under a third of the least one, so the bands are taken not to be inverted by it."]}, "run_times": {"relaxation_and_ground_state": ["The learned potential PET-OMat, first guess at the structure, which DFT may not use (10 atoms): 8 s on 4 vCPUs (Intel Xeon).", "r²SCAN+rVV10 single point, 3 runs (10 atoms, spin-polarised): from 18 s (36 k-points) to 28 s (72 k-points, light settings) on 4 vCPUs (AMD EPYC), summing to 67 s.", "r²SCAN+rVV10 single point, 20 runs (spin-polarised): from 6 s (10 atoms, 80 k-points, light settings) to 19 s (20 atoms, 90 k-points, light settings) on 16 vCPUs (AMD EPYC), summing to 4.1 min.", "r²SCAN+rVV10 relaxation, 4 runs (spin-polarised): from 17 s (10 atoms, 144 k-points, 2 steps) to 26 s (10 atoms, 72 k-points, 5 steps) on 16 vCPUs (AMD EPYC), summing to 89 s.", "r²SCAN+rVV10 single point with band energies, 4 runs (10 atoms, spin-polarised): from 9 s (48 k-points, bands at 23 k-points) to 28 s (144 k-points, bands at 156 k-points) on 16 vCPUs (AMD EPYC), summing to 79 s.", "r²SCAN+rVV10+SOC single point with band energies, 2 runs (10 atoms, 48 k-points): 1.8 min (bands at 23 k-points) and 9.7 min (with a search for the band edges over many further k-points) on 16 vCPUs (AMD EPYC).", "Together these used 5.0 vCPU-hours."]}}